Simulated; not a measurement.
{"formula": "ZnCr2O7", "space_group": "P2_1", "property": "band gap", "method": {"name": "HSE06, without phonons or spin–orbit coupling, but for the values that name the coupling", "program": "dft", "known_error": "We have no test on chromates, and in our tests on 35 oxides of other early transition metals with wide gaps, HSE06 lay 1.0 eV above the measured edge of absorption on average."}, "notes": ["The chromate ion also absorbs light below this gap, by an excitation within the ion, so the gap is no edge of absorption.", "HSE06's band edges were sought on its k-mesh, at points where the ground state's bands lie at or near their edges, and where its own levels pointed to a narrower gap. So a place that symmetry doesn't fix is usually taken from those bands, and is only rough.", "Coordinates of k are in the reciprocal axes of the conventional cell."], "caution": "The crystal's structure or ground state is in some doubt; see the notes after the results.", "values": {"band_gap_eV": 3.9, "gap_type": "indirect, but nearly direct", "valence_top_at": "zone-boundary point k = (0.5, 0, −0.5)", "conduction_bottom_at": "near k = (0.08, 0, 0.31)", "least_direct_gap_eV": 3.91, "least_direct_gap_at": "near k = (0.12, 0, 0.32)", "band_gap_with_spin_orbit_eV": 3.9}, "structure": {"cell": {"a": 6.043, "b": 7.591, "c": 7.346, "beta": 105.21}, "sites": [["Zn", "2a", 0.0125, 0, 0.1474], ["Cr", "2a", 0.0626, 0.4413, 0.3099], ["Cr", "2a", 0.4406, 0.4923, 0.7054], ["O", "2a", 0.031, 0.5571, 0.1162], ["O", "2a", 0.2549, 0.3974, 0.8019], ["O", "2a", 0.1211, 0.9985, 0.585], ["O", "2a", 0.0354, 0.2328, 0.2599], ["O", "2a", 0.3354, 0.4805, 0.46], ["O", "2a", 0.4687, 0.6909, 0.7633], ["O", "2a", 0.3096, 0.893, 0.2301]], "relaxed_in": "r²SCAN", "starting_structure": "a calculated one from the Materials Project"}, "ground_state": {"method": "r²SCAN", "program": "dft", "energy_above_hull_meV_per_atom": 52, "band_gap_eV": 2.69, "magnetic_order": "none"}, "notes_on_the_results": {"notes": ["Spin–orbit coupling doesn't change the gap in r²SCAN on this structure, and so is taken not to change HSE06's.", "The remaining notes are on the crystal's structure and ground state.", "The crystal's relaxation moved far from the starting structure."]}, "run_times": {"this_property": ["HSE06 single point with band energies (20 atoms, 36 k-points, bands at 8 k-points): 34 s on 16 vCPUs (AMD EPYC).", "r²SCAN+SOC single point with band energies (20 atoms, 36 k-points, with a search for the band edges over many further k-points): 69 s on 16 vCPUs (AMD EPYC).", "Together these used 27 vCPU-minutes.", "Of these, the runs added for a study of the band edges with spin–orbit coupling (methods run: r²SCAN+SOC) used 18 vCPU-minutes.", "A calculation may also rest on runs that weren't added for it."]}}